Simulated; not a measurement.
{"formula": "La3Te4", "space_group": "I-43d", "property": "relaxed structure and ground state", "method": {"name": "PBE+D3", "program": "dft", "in_general": "The crystal is relaxed with density functional theory in a plane-wave PAW code, using PBE+D3, with spin. That is PBE, a GGA functional, with the D3(BJ) correction for dispersion forces. DFT starts from a learned potential's guess (PET-MAD or PET-OMat) where that lies near the starting structure, and from the starting structure too where the guess goes far. A few collinear magnetic orders are tried wherever a moment survives, and the relaxation keeps the starting symmetry unless such an order lowers it. All this is at 0 K, for perfectly ordered crystals, without zero-point energy, spin–orbit coupling or a Hubbard U."}, "structure": {"cell": {"a": 9.548}, "sites": [["La", "12a", 0.375, 0, 0.25], ["Te", "16c", 0.0768, 0.0768, 0.0768]], "relaxed_in": "PBE+D3", "starting_structure": "a measured one from the Crystallography Open Database", "before_relaxation": {"space_group": "I-43d", "cell": {"a": 9.619}, "sites": [["La", "12a", 0.375, 0, 0.25], ["Te", "16c", 0.083, 0.083, 0.083]]}}, "values": {"volume_Å3_per_atom": 31.09, "density_g_per_cm3": 7.07, "formation_energy_eV_per_atom": -1.637, "band_gap_eV": 0.0, "magnetic_order": "none"}, "measured": ["Measured at an unlisted temperature: a = 9.619 Å (Inorganic Materials (USSR) 1, 943, 1965; COD 1537887). The relaxed volume is 2.2% smaller. In the measured cell, the relaxed fractional coordinates put every atom within 0.11 Å of its measured place."], "notes_on_the_results": {"notes": ["Relaxed La₃Te₄: space group I-43d, 14 atoms in the primitive cell, 31.09 Å³ per atom, 7.07 g/cm³", "Neighbours: La has 8 Te (4 at 3.24 and 4 at 3.37 Å). Te has 6 La (3 at 3.24 and 3 at 3.37 Å).", "DFT ends in this structure both from the starting structure and from a learned potential's guess.", "Formation energy: −1.637 eV per atom, from double hcp La (space group P6_3/mmc) and trigonal Te (space group P3_121).", "Magnetism: no moments. No lower state came from starting with parallel or opposed spins.", "Band gap (PBE+D3): none, so it is a metal. The density of states at the Fermi level, averaged over about 0.1 eV, is 0.91 per eV per atom."]}, "run_times": {"this_calculation": ["PBE+D3 single point, 10 runs (14 atoms): from 9 s (5×5×5 k-mesh, light settings) to 86 s (5×5×5 k-mesh, spin-polarised, light settings) on 4 vCPUs, summing to 5.5 min.", "PBE+D3 single point, 3 runs (spin-polarised, light settings): from 26 s (14 atoms, 5×5×5 k-mesh) to 93 s (28 atoms, 64 k-points) on 16 vCPUs (AMD EPYC), summing to 3.0 min.", "PBE+D3 relaxation, 2 runs (14 atoms): 67 s (5×5×5 k-mesh, 5 steps) and 69 s (32 k-points, 4 steps) on 4 vCPUs.", "PBE+D3 single point with band energies, 2 runs (14 atoms, 5×5×5 k-mesh, bands at 29 k-points): 45 to 46 s each on 4 vCPUs (AMD EPYC).", "s-dftd3, D3 dispersion energies at several volumes (14 atoms): 1 s on 4 vCPUs (Intel Xeon).", "Together these used 85 vCPU-minutes."]}}